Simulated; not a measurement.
{"formula": "Sc5Mg2Rh2In", "space_group": "P4/mbm", "property": "orbital make-up of the electronic states", "method": {"name": "r²SCAN, with Löwdin's projections of the states", "program": "our DFT code", "known_error": "In our tests on 61 crystals, our DFT code and VASP agreed within 0.05 eV on a centre and 1 point on a share nine times in ten, but another choice of orbitals often changes a share by 10 to 60% of itself, and typically moves a centre by 0.1 eV, or by 0.3 for an early metal's d and 0.7 for a metal's p."}, "notes": ["Our DFT code projects the states on free atoms' orbitals, made orthogonal by Löwdin's method, and our own script averages over energy, so counts and shares are approximate.", "A shell's centre is the mean energy of the middle 80% of its filled states, over all its element's atoms, and its marks are the means around their 10% and 90% points. Its count includes its share of the bonds, so a formally empty shell has one too.", "Energies are from the Fermi level, and states are counted down to −12 eV, or −17 for Sc 3d, In 5s and In 5p. A shell may have gaps between its marks, so its centre is a mean and needn't be a level. Weight in a distant band can pull a mark far out, and the centre too.", "Densities of states are of both spins, and are converged to about 5%, except beside narrow peaks and in dips. Those at the Fermi level are averaged over about 0.1 eV, so beside a steep edge they take in its tail.", "The rest of the states lies in shells that aren't named, such as most elements' outer s, or in no orbital, as between the atoms. Most metals' empty p shells aren't projected on, so their neighbours' counts and shares take in part of that weight.", "The d shell of Sc is wide enough to take in part of the neighbours' states, so its weight in the filled states and at the Fermi level can be too high.", "These states are calculated without spin–orbit coupling, which would split In 5p."], "values": {"filled_shells": {"Sc 3d": {"electrons_per_atom": 1.8, "centre_eV": -1.67, "lower_mark_eV": -3.6, "upper_mark_eV": -0.2}, "Rh 4d": {"electrons_per_atom": 8.5, "centre_eV": -2.85, "lower_mark_eV": -3.6, "upper_mark_eV": -1.8}, "In 5s": {"electrons_per_atom": 1.3, "centre_eV": -5.76, "lower_mark_eV": -7.3, "upper_mark_eV": -2.8}, "In 5p": {"electrons_per_atom": 2.9, "centre_eV": -1.97, "lower_mark_eV": -4.7, "upper_mark_eV": -0.5}}, "states_at_the_fermi_level_per_eV_per_atom": 0.75, "mean_states_per_eV_per_atom_in_ranges_from_the_fermi_level": {"−1.5 to 0 eV": 0.67, "−0.3 to 0 eV": 0.93, "0 to 0.3 eV": 0.61, "0 to 1.5 eV": 0.72}, "shares_at_the_fermi_level_percent": {"Sc 3d": 66, "In 5p": 6, "Rh 4d": 4, "the rest": 24}, "states_at_the_fermi_level_per_eV_per_atom_of_its_element": {"Sc 3d": 0.99, "Rh 4d": 0.14, "In 5s": 0.015, "In 5p": 0.44}}, "structure": {"cell": {"a": 11.364, "c": 3.405}, "sites": [["Sc", "2c", 0, 0.5, 0.5], ["Sc", "8j", 0.0725, 0.21, 0.5], ["Mg", "4g", 0.1755, 0.6755, 0], ["Rh", "4g", 0.3735, 0.8735, 0], ["In", "2a", 0, 0, 0]], "relaxed_in": "r²SCAN", "starting_structure": "a calculated one from the Alexandria database"}, "ground_state": {"method": "r²SCAN", "program": "our DFT code", "energy_above_hull_meV_per_atom": 73, "magnetic_order": "none"}, "notes_on_the_results": {"notes": ["Within 1.5 eV of the Fermi level the density of states, per eV and atom and averaged over about 0.1 eV, is highest (1.07) at +1.15 eV. Within 1.5 eV of the Fermi level it is lowest (0.42) at −0.90 eV."]}, "run_times": {"this_property": ["Our DFT code, r²SCAN single point with density of states (20 atoms, 90 k-points, 684-point k-mesh for the density of states): 75 s on 16 vCPUs (Intel Xeon)."]}}